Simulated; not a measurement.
{"fragment": "COOH", "formula": "CHO2", "covered_by": "dmbd*, 2 in the cell, or 1.2 a nm²", "abbreviations": {"dmbd": "2,3-dimethylbutadiene, C6H10"}, "face": "Ru(10-15)", "about": "Part of a network of reactions for the thermal atomic layer deposition of Ru on itself. The slab was cut from the crystal at rev-vdW-DF2's lattice (a = 2.711, c = 4.276 Å), and is 7.2 Å thick, with its lowest 50% of atoms held. It has narrow (0001) terraces, between steps of both close-packed sorts. In rev-vdW-DF2's tests of this slab with Cl, CO and an adatom, a finer k-mesh than the energies' moved an energy of adsorption by up to 0.01 eV (0.6%), a wider cell (where the site was the same) by 0.01 eV (0.6%), and more held layers by 0.13 eV (7.0%), where the percentages are of those energies' mean size.", "method": "Plane-wave PAW DFT in our DFT code. rev-vdW-DF2 made the structures and vibrations, from starts that learned potentials proposed, and r²SCAN+rVV10, optB88-vdW and RPBE are single points on those structures. optB88-vdW is close kin to rev-vdW-DF2, so their agreement shows little. RPBE has no dispersion, so it binds large fragments too weakly, to the slab and to each other. A star marks what is adsorbed. Energies are electronic, with no zero-point energy unless they say so. PET-MAD ran with D3 dispersion. The slab is Ru100, with its lowest 50 atoms held, in a cell of 1.69 nm² by 25 Å, with a dipole correction. Its k-mesh is 2×2 shifted for structures and 2×2 shifted for energies, which are extrapolated from a Gaussian smearing of 0.2 eV. Each energy had a search for lower electronic states. rev-vdW-DF2's also tested for a magnet, and the other methods have spin only where it found one. In a bond or a structure the slab's atoms are marked (s) and the layer's (l), and z is from the slab's highest atom under the layer alone. Atoms count as bonded within 1.22 times the sum of their covalent radii plus 0.1 Å, and hollows of different stacking aren't told apart. Wavenumbers are with the slab held still, so by the reduced mass the stretch of a bond to one of its atoms is too low, by up to about half where that atom is much the lighter. The layer is held still too, so the stretch of a heavy atom's bond to one of its light atoms can be several times too low. The layer's copies are spectators, and whatever the equation names is added to them. Every structure has that same count, which stay whole on the slab but are arranged anew, and its energy is taken against the layer alone, as its own search arranged it, which needn't be the lowest way. What is added can squeeze the spectators into the rest of a small cell, which can cost more than on a wide face at this coverage. Only a metal atom that is added, bare or in a complex, may bond to spectators, and not if one of its ligands is their like. Any other bond to one counts as another species, and so as another step. Whether such a layer would form, or last at a process's temperature, isn't tested here.", "the_layer_alone_in_rev-vdW-DF2": {"copies_by_their_bonds": {"C to 1 Ru (×3); C to 2 Ru": 1, "C to 1 Ru (×2); C to 2 Ru (×2)": 1}}, "known_errors": ["Against 9 binding energies of H, O and small molecules on Ru, Rh and Ir, derived from measurements, the mean absolute error was 0.33 eV (29% of the mean size) in rev-vdW-DF2, 0.49 (43%) in r²SCAN+rVV10, 0.33 (29%) in optB88-vdW and 0.29 (25%) in RPBE. In rev-vdW-DF2, all of them were too strong. RPBE's error is mostly that of NH₃ and two alkanes, which it binds too weakly or not at all. In rev-vdW-DF2, 7 differences between them of over 0.2 eV (0.61 on average) were 25% off, and 100% had the right sign. So rev-vdW-DF2 missed our pass mark (0.2 eV and 25%, with differences under 50% off and 85% right in sign). Trends between faces are barely tested. No measured case had a halogen, a precursor or a large ligand, or was on Mo or a compound.", "That check is of clean faces. Among spectators only two values were checked, water's binding among O on Ru and CO's barrier to burning among O on Rh (with 0.44 of a layer, against the measured 0.5), and the mean absolute error was 0.18 eV (20% of the mean size) in rev-vdW-DF2, 0.33 (37%) in r²SCAN+rVV10, 0.18 (21%) in optB88-vdW and 0.27 (30%) in RPBE. These are too few for a pass.", "A lower arrangement may exist. A fragment that is no step's reactant has seldom had such a start.", "Of 161 random states and tops on covered faces, a search twice as long from another seed found one lower by over 0.1 eV for 29 (18%), by 1.12 eV at most, and only a higher one for 25. It found one for 1 of the 2 that had none.", "In 14 random cases with no spin in the narrower cells, VASP's r²SCAN+rVV10 gave the saddles' heights over their two ends within 0.008 eV of this program's on average (1.0% of their mean size), and 0.04 eV at worst."], "search": "The learned potential PET-MAD relaxed 66 starts, and then 32 changes to the lowest. Some were set aside, as it bonded to a spectator (3 starts); a spectator broke up (2 starts); it broke up (1 start). Another learned potential relaxed the lowest again. DFT relaxed 4 of the proposed structures.", "reaction": "2 H2O(g) + CH4(g) → COOH* + 3.5 H2(g)", "its_energy_eV": {"covered": {"rev-vdW-DF2": 0.7, "r²SCAN+rVV10": 0.79, "optB88-vdW": 0.62, "RPBE": 1.53, "range": "0.91 eV, 100% of their mean size (0.17 eV without RPBE)", "signs": "agree"}, "clean": {"rev-vdW-DF2": 0.77, "r²SCAN+rVV10": 0.87, "optB88-vdW": 0.69, "RPBE": 1.49}}, "rise_from_the_clean_face_eV": {"rev-vdW-DF2": -0.06, "r²SCAN+rVV10": -0.08, "optB88-vdW": -0.08, "RPBE": 0.04, "range": "0.12 eV, of values near zero (0.02 eV without RPBE)", "signs": "differ, but only by RPBE's"}, "in_rev-vdW-DF2": {"bonded": "O to 1 Ru; C to 1 Ru", "bonded_on_the_clean_face": "O to 1 Ru; C to 1 Ru", "bonds_to_the_slab_Å": {"O1–Ru(s)": [2.12], "C2–Ru(s)": [2.04]}, "own_bonds_Å": {"O1–C2": 1.27, "C2–O3": 1.35, "O3–H4": 0.98}, "bader_charge_e": -0.45, "bader_charges_e": {"O1": -1.09, "C2": 1.16, "O3": -1.08, "H4": 0.56}, "work_function_eV": {"the_layer_alone": 4.11, "with_it": 4.3}, "wavenumbers_cm-1": "31 60 160 227 331 429 575 686 1093 1206 1412 3515", "to_the_nearest_spectators_Å": ["H4–H(l) 2.66", "O1–H(l) 2.75"], "structure_Å": "O1 0.00 0.00 1.82; C2 -0.83 0.90 1.49; O3 -1.92 0.99 2.28; H4 -2.50 1.66 1.86; Ru(s) 0.72 -0.30 -0.16; Ru(s) -0.53 2.04 -0.17; H(l) -5.14 1.67 2.18; H(l) 1.13 -2.45 2.37"}, "notes": ["Some of the clean face's values are from a cell of another width."], "run_times": ["a search for a fragment's layers with the learned potential PET-MAD (180 atoms): 2,942 s on 16 vCPUs (AMD EPYC).", "anneals by molecular dynamics, and relaxations with a learned potential, and not DFT (132 atoms): 115 s on one shared H100.", "relaxations with a learned potential, and not DFT, 2 runs (132 to 136 atoms): 1 to 2 s each on one shared H100.", "rev-vdW-DF2 relaxation of a slab in our DFT code, 8 runs (132 to 136 atoms): 190 to 825 s each on 16 vCPUs (AMD EPYC, Intel Xeon).", "rev-vdW-DF2 single point on a slab in our DFT code, with a search for lower electronic states, 4 runs (132 to 136 atoms): 56 to 885 s each on 16 vCPUs (AMD EPYC, Intel Xeon).", "a search for a fragment's poses with the learned potential PET-MAD (104 atoms): 789 s on 16 vCPUs (Intel Xeon).", "a search for a fragment's poses among spectators with the learned potential PET-MAD (136 atoms): 571 s on 16 vCPUs (AMD EPYC).", "r²SCAN+rVV10 single point on a slab in our DFT code, with a search for lower electronic states, 2 runs (132 to 136 atoms): 305 to 345 s each on 16 vCPUs (AMD EPYC).", "optB88-vdW single point on a slab in our DFT code, with a search for lower electronic states, 2 runs (132 to 136 atoms): 88 to 97 s each on 16 vCPUs (AMD EPYC).", "RPBE single point on a slab in our DFT code, with a search for lower electronic states, 2 runs (132 to 136 atoms): 42 to 68 s each on 16 vCPUs (AMD EPYC, Intel Xeon).", "rev-vdW-DF2 force constants of an adsorbate by finite differences in our DFT code (136 atoms): 1,371 s on 16 vCPUs (Intel Xeon)."]}